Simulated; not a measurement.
{"formula": "C13H9N4S3", "space_group": "P-1", "property": "Bader charges", "method": {"name": "r²SCAN+rVV10, with Bader's analysis of the density", "program": "our DFT code", "known_error": "In our tests on over 100 crystals, our DFT code's and VASP's mean charges of an element differed by 0.01 e in the median, and by about 0.3 e at most, in perchlorates, where our DFT code's match a calculation with all the electrons."}, "notes": ["Sites are numbered by element in the order of the structure's list, and are given only where an element's atoms differ by 0.05 e or more.", "A Bader charge is not an oxidation state: in a salt it's usually smaller, and in an alloy it also counts how the atoms share the space.", "Our own script averages the atoms' charges, and gives any maximum of the density on a bond between two like atoms of a non-metal or metalloid to those atoms.", "The remaining notes are on the crystal's structure and ground state.", "r²SCAN+rVV10 can choose the wrong magnetic order, or give one to a crystal that really has none."], "caution": "The crystal's structure or ground state is in some doubt; see the notes after the results.", "structure": {"cell": {"a": 6.672, "b": 9.421, "c": 9.991, "alpha": 85.26, "beta": 88.22, "gamma": 78.77}, "sites": [["C", "2i", 0.1309, 0.4344, 0.1574], ["C", "2i", 0.1326, 0.4371, 0.2962], ["C", "2i", 0.1697, 0.3029, 0.099], ["C", "2i", 0.1734, 0.3072, 0.3766], ["C", "2i", 0.2133, 0.1006, 0.7059], ["C", "2i", 0.2099, 0.172, 0.1788], ["C", "2i", 0.2115, 0.1754, 0.3189], ["C", "2i", 0.2499, 0.0327, 0.1148], ["C", "2i", 0.269, 0.9293, 0.9092], ["C", "2i", 0.2863, 0.8416, 0.6876], ["C", "2i", 0.3124, 0.7828, 0.9636], ["C", "2i", 0.3274, 0.6954, 0.7454], ["C", "2i", 0.3392, 0.6669, 0.8831], ["H", "2i", 0.0807, 0.1113, 0.642], ["H", "2i", 0.0984, 0.5353, 0.0946], ["H", "2i", 0.1023, 0.5402, 0.3414], ["H", "2i", 0.1706, 0.2992, -0.0091], ["H", "2i", 0.1754, 0.3091, 0.4848], ["H", "2i", 0.1837, 0.1766, 0.7833], ["H", "2i", 0.2422, 0.0745, 0.3819], ["H", "2i", 0.3457, 0.1182, 0.6445], ["H", "2i", 0.3696, 0.556, 0.9274], ["N", "2i", 0.2394, 0.0454, 0.9787], ["N", "2i", 0.2559, 0.9537, 0.7714], ["N", "2i", 0.2767, 0.8717, 0.5574], ["N", "2i", 0.2912, 0.9146, 0.1961], ["S", "2i", 0.3179, 0.7299, 0.4686], ["S", "2i", 0.3371, 0.7524, 0.137], ["S", "2i", 0.3606, 0.5663, 0.6292]], "relaxed_in": "r²SCAN+rVV10", "starting_structure": "a measured one from the Crystallography Open Database"}, "values": {"mean_charges_e": {"C": 0.25, "H": 0.07, "N": -1.32, "S": 0.49}, "charges_of_unlike_sites_e": {"C1": -0.05, "C2": -0.04, "C3": -0.04, "C4": -0.03, "C5": 0.3, "C6": -0.02, "C7": -0.05, "C8": 1.19, "C9": 1.11, "C10": 1.15, "C11": -0.18, "C12": -0.17, "C13": 0.05, "H1": 0.07, "H2": 0.04, "H3": 0.05, "H4": 0.07, "H5": 0.04, "H6": 0.09, "H7": 0.11, "H8": 0.07, "H9": 0.07, "N1": -1.29, "N2": -1.29, "N3": -1.35, "N4": -1.36, "S1": 0.64, "S2": 0.71, "S3": 0.11}, "mean_basin_volumes_Å3": {"C": 9.2, "H": 6.5, "N": 14.1, "S": 23.6}}, "ground_state": {"method": "r²SCAN+rVV10", "program": "our DFT code", "energy_above_hull_meV_per_atom": 262, "magnetic_order": "ferromagnetic", "kind_of_order_is_decided_in_this_method": false}, "notes_on_the_results": {"notes": ["The remaining notes are on the crystal's structure and ground state.", "Its volume ends 6% smaller than in the measured structure from which it began. The calculation leaves out thermal and zero-point expansion.", "The magnetic order is undecided, since a rougher run with opposed spins, which are slight within the atomic spheres, ended near or below parallel spins and wasn't followed up.", "In r²SCAN+rVV10, a gap as narrow as this crystal's is often half the real one, or less."]}, "run_times": {"this_property": ["Our DFT code, r²SCAN+rVV10 single point with Bader charges (58 atoms, 72 k-points, spin-polarised): 75 s on 16 vCPUs (AMD EPYC)."]}}